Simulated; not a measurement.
{"formula": "SiTe2", "space_group": "P-3m1", "property": "core-level shift in X-ray photoemission", "of": {"line": "Te 3d", "reference": "NiTe₂, in space group 164"}, "method": {"name": "r²SCAN without spin–orbit coupling, with a core electron lifted to the Fermi level on one atom in a supercell of 54 atoms, and the valence electrons relaxed (ΔSCF). Our own script subtracts the reference crystal's result", "program": "VASP 6.6.1", "known_error": "In our tests on 43 lines of metals it missed the measured shifts by 0.3 eV on average, and Pd's and Pt's in intermetallics were about 0.6 too high."}, "notes": ["A positive shift is a higher binding energy than the reference's. The initial-state part is from the level's depth in the ground state, and the screening part is positive where the hole is screened less well than in the reference. Satellites, vibrations and surfaces are left out.", "The level's depth is from the crystal's own cell, and the screening part from two runs of the supercell with the same settings, with the hole and without. There the hole's atom is a species of its own, and the others may have softer PAW files.", "The reference was calculated at its measured structure.", "The remaining notes are on the crystal's structure and ground state.", "A real form can lie above another if it is made at high pressure or temperature. DFT can also misrank two forms, as r²SCAN puts rutile above anatase, and hcp Co above bcc."], "values": {"binding_energy_from_the_fermi_level_eV": 572.03, "binding_energy_shift_eV": -0.59, "initial_state_part_eV": -0.79, "screening_part_eV": 0.2, "counted_from": "the Fermi level", "reference_counted_from": "the Fermi level"}, "structure": {"cell": {"a": 3.788, "c": 6.74}, "sites": [["Si", "1a", 0, 0, 0], ["Te", "2d", "1/3", "2/3", 0.2386]], "relaxed_in": "r²SCAN+rVV10", "starting_structure": "a calculated one from the Materials Project"}, "ground_state": {"method": "r²SCAN+rVV10", "program": "our DFT code", "energy_above_hull_meV_per_atom": 121, "magnetic_order": "none"}, "notes_on_the_results": {"notes": ["The remaining notes are on the crystal's structure and ground state.", "The crystal lies 121 meV per atom above another structure of this formula, one built by analogy with a form of SiS₂, in space group P2_1/c, whose strongest bonds, judged by their lengths, form a three-dimensional network."]}, "run_times": {"this_property": ["VASP, r²SCAN ground state with its core levels, 2 runs (3 atoms): 42 s (3,000 k-points) and 87 s (3,757 k-points) on 16 vCPUs (AMD EPYC).", "VASP, r²SCAN ΔSCF core-level binding energy from a ground state and a core-hole run, 2 runs (54 atoms): 7.2 min (18 k-points) and 10 min (25 k-points) on 16 vCPUs (Intel Xeon).", "Together these used 5.2 vCPU-hours.", "Its runs, timed or not, include those on its reference."]}}